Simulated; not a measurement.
{"formula": "La3Pt2Cu4", "space_group": "C2/m", "property": "plasma frequency and Fermi velocity", "method": {"name": "r²SCAN", "program": "The DFT code and BoltzTraP2 26.3.1", "known_error": "In our tests on 28 metals, its plasma frequencies missed the measured ones by 13% in the median and were mostly too high, most of all in the magnets Fe and FeSn, at 1.7 and 2.6 times the measured."}, "notes": ["BoltzTraP2 interpolated the bands from 2482 irreducible k-points. The sums over the Fermi surface are at 300 K, without spin–orbit coupling. The plasma frequency is Drude's, unscreened. All electrons are taken to have one mean free path λ, which isn't calculated. Correlations that make electrons heavier are left out."], "values": {"plasma_frequency_eV": 3.84, "rms_fermi_velocity_1e5_m_per_s": 4.12, "resistivity_times_mean_free_path_1e-16_ohm_m2": 15.1, "lowest_plasma_frequency_eV": 3.4, "highest_plasma_frequency_eV": 4.08, "resistivity_times_mean_free_path_along_best_axis_1e-16_ohm_m2": 13.4, "resistivity_times_mean_free_path_along_worst_axis_1e-16_ohm_m2": 19.2}, "structure": {"cell": {"a": 11.011, "b": 4.258, "c": 8.583, "beta": 108.15}, "sites": [["La", "2a", 0, 0, 0], ["La", "4i", 0.3273, 0, 0.339], ["Pt", "4i", 0.388, 0, 0.7275], ["Cu", "4i", 0.0443, 0, 0.3883], ["Cu", "4i", 0.2742, 0, 0.9475]], "relaxed_in": "r²SCAN", "starting_structure": "a calculated one from the Alexandria database"}, "ground_state": {"method": "r²SCAN", "program": "dft", "energy_above_hull_meV_per_atom": 37, "magnetic_order": "none"}, "notes_on_the_results": {"notes": ["The plasma frequency is 4.08 eV along b, 3.99 at 7° from [10−1] and 3.40 at 7° from [101], with a root mean square of 3.84. On their own k-mesh, these sums have 0.71 states per eV and atom at the Fermi level.", "The resistivity times λ is 13.4 × 10⁻¹⁶ Ω m² at 10° from [10−1], 13.8 along b and 19.2 at 5° from [101], with a harmonic mean of 15.1."]}, "run_times": {"this_property": ["r²SCAN single point with band energies, 9 runs (9 atoms, 240 k-points): from 13 s (bands at 134 k-points) to 31 s (bands at 827 k-points) on 16 vCPUs (AMD EPYC), summing to 3.9 min.", "BoltzTraP2, band interpolation and Boltzmann transport, 4 runs (9 atoms, 6 bands): from 3 s (134 irreducible k-points) to 26 s (2,482 irreducible k-points) on 4 vCPUs (Intel Xeon), summing to 38 s.", "Together these used 64 vCPU-minutes."]}}